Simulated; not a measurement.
{"formula": "BaWO4", "space_group": "I4_1/a", "property": "refractive index and optical absorption", "method": {"name": "r²SCAN by independent particles, moved to HSE06's gap, without excitons, local fields, phonons or spin–orbit coupling", "program": "dft", "known_error": "In our tests on 54 crystals with direct gaps over 1.2 eV, it missed the refractive index measured below the gap by 3% on average, while Abbe numbers were about a quarter too high, and absorption near the edge was often only half the measured."}, "notes": ["If p, d or f levels of W form a band edge, spin–orbit coupling mixes them, which can brighten a weak or forbidden transition, though not one that parity forbids.", "The onsets share the error of HSE06's gap. In our tests on 35 oxides of early transition metals to which it gave over 4 eV, HSE06's gap was always wider than the measured one, mostly an edge of absorption, by 1.0 eV on average.", "The remaining notes are on the crystal's structure and ground state.", "In a wide-gap oxide of Ti, V, Nb, Ta, Mo or W, the gap in r²SCAN is typically 0 to 15% below the measured edge of absorption, by our tests."], "values": {"refractive_index_at_long_wavelengths": 1.88, "electronic_permittivity": 3.52, "refractive_index_at_589_nm": 1.91, "refractive_index_at_589_nm_by_polarisation": {"across c": 1.91, "along c": 1.89}, "birefringence_at_long_wavelengths": 0.02, "birefringence_at_589_nm": 0.022, "abbe_number": 42, "onset_of_direct_absorption_at_1_per_μm_eV": 6.43, "onset_above_band_gap_eV": 0.09, "onset_of_direct_absorption_at_10_per_μm_eV": 6.56, "direct_absorption_at_589_nm_per_μm": 0, "efficiency_of_an_ideal_solar_cell_0.5_μm_thick_by_direct_absorption_percent": 0.0}, "measured": ["Measured: refractive index 1.84 (tetragonal, at 1064 nm).", "Measured: refractive index 1.8426 (tetragonal, single crystal, at 589 nm, in the basal plane, 298 K).", "Measured: refractive index 1.8405 (tetragonal, single crystal, at 589 nm, along c, 298 K).", "Measured: refractive index 1.84."], "structure": {"origin_choice": 2, "cell": {"a": 5.644, "c": 12.683}, "sites": [["Ba", "4a", 0, 0.25, 0.125], ["W", "4b", 0, 0.25, 0.625], ["O", "16f", 0.125, 0.0197, 0.7036]], "relaxed_in": "r²SCAN", "starting_structure": "a calculated one from the Materials Project"}, "ground_state": {"method": "r²SCAN", "program": "dft", "energy_above_hull_meV_per_atom": 0, "magnetic_order": "none"}, "notes_on_the_results": {"notes": ["Every transition is moved up by 1.09 eV, which makes the least direct gap 6.38 eV, as in HSE06. The band gap in HSE06 is 6.34 eV, and without phonons nothing is absorbed between the two.", "The transition across r²SCAN's least direct gap, at Γ, is forbidden or nearly so: its Kane energy 2|p|²/m is under 0.01 eV. The first transition at that point whose mean Kane energy is 1 eV or more lies 0.46 eV higher.", "The polarisations' onsets lie close together: their spread, from where one reaches 1 per μm to where all do, is 0.06 eV.", "Up to 13 eV, the mean ε₂, smoothed, has peaks of 7.5 at 7.0 eV, 5.5 at 10.2 eV and 5.4 at 10.9 eV.", "The remaining notes are on the crystal's structure and ground state.", "The crystal's relaxation began in space group C2/c with 12 atoms in the primitive cell, and ended within 0.03 Å of the higher symmetry of space group I4_1/a."]}, "run_times": {"this_property": ["HSE06 single point with band energies (12 atoms, 32 k-points, bands at 6 k-points): 41 s on 16 vCPUs (AMD EPYC).", "r²SCAN single point with independent-particle optics, 2 runs (12 atoms, 75 k-points): 21 s (1 k-point for the optics, 46 empty bands) and 5.2 min (62 empty bands) on 4 vCPUs.", "Together these used 33 vCPU-minutes."]}}